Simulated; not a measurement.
{"formula": "Cu2InAlSeS3", "space_group": "P1", "property": "surface energy and band edges", "of": {"face": "(1 0 0)", "terminations": ["S, with Al at 0.67 Å beneath it as cut", "Cu, with S at 0.38 Å beneath it as cut"]}, "method": {"name": "r²SCAN on a slab, with HSE06 for the band edges that are marked so", "program": "dft", "known_error": "In our tests on ten faces, ionisation energies were on average 0.4 eV off in HSE06 and 0.8 in r²SCAN, and up to 1.1 and 1.7 too low (MgO), and seven faces' affinities 0.3 and 0.4 eV off on average, and up to 0.9 and 1.2; the surface energy is untested."}, "notes": ["The cut breaks 6.0 Cu–S (2.29 to 2.32 Å), 3.0 Al–S (2.27 Å) and 3.0 Cu–Se (2.45 Å) bonds per nm², for the two new faces together.", "The slab's two sides differ, so its energy and stress are their means, and any pair of numbers is in the order of the terminations.", "The slab is bare and stoichiometric. A learned potential (PET-OMat) chose its cut and starting positions, from which r²SCAN relaxed it, with its middle held. A reconstruction may have been missed.", "The remaining notes are on the crystal's structure and ground state.", "r²SCAN puts Cu's and Ag's filled d levels too high, so such a compound's gap is typically 0.6 to 1.1 eV too narrow, and can close."], "structure": {"cell": {"a": 5.475, "b": 5.48, "c": 6.693, "alpha": 113.85, "beta": 114.16, "gamma": 90.2}, "sites": [["Cu", "1a", 0, 0, 0], ["Cu", "1a", 0.2052, 0.7333, 0.4714], ["In", "1a", 0.7319, 0.26, 0.4843], ["Al", "1a", 0.4743, 0.516, 0.9921], ["Se", "1a", 0.5916, 0.1204, 0.7517], ["S", "1a", 0.1283, 0.6495, 0.753], ["S", "1a", 0.3371, 0.392, 0.2228], ["S", "1a", 0.8527, 0.8568, 0.2224]], "relaxed_in": "r²SCAN", "starting_structure": "a calculated one from the Open Quantum Materials Database", "slab": {"atoms": 40, "thickness_A": 24.5, "surface_cell": {"a": 5.48, "b": 6.69, "gamma": 113.9}}}, "values": {"mean_surface_energy_J_per_m2": 0.54, "ionisation_energy_eV": [5.46, 5.36], "electron_affinity_eV": [4.43, 4.33], "ionisation_energy_hse06_eV": [6.1, 6.02], "electron_affinity_hse06_eV": [4.23, 4.15], "mean_tensile_surface_stress_averaged_over_directions_N_per_m": -0.1, "outer_atoms_move_out_from_slab_middle_A": [{"S": -0.13}, {"Cu": -0.77}]}, "ground_state": {"method": "r²SCAN", "program": "dft", "energy_above_hull_meV_per_atom": 25, "magnetic_order": "none"}, "notes_on_the_results": {"notes": ["Another cut of this face gives 0.5 J/m², as the mean of its two sides."]}, "run_times": {"this_property": ["The learned potential PET-OMat, first guess at the structure, which DFT may not use (8 atoms): 8 s on 4 vCPUs (Intel Xeon).", "The learned potential PET-OMat, screening and relaxations of candidate slabs, 3 runs (at most 128 atoms): from 55 s (1 face) to 5.6 min (14 faces) on 16 vCPUs, summing to 7.7 min.", "r²SCAN single point, 10 runs (40 atoms, 12 k-points, cell with vacuum): 21 to 41 s each on 16 vCPUs (AMD EPYC), summing to 4.6 min.", "r²SCAN single point, 13 runs: from 14 s (8 atoms, 60 k-points) to 64 s (24 atoms, 12 k-points, cell with vacuum) on 4 vCPUs (AMD EPYC), summing to 8.2 min.", "r²SCAN relaxation in a fixed cell, 10 runs (9 k-points, cell with vacuum, 5 steps): from 22 s (24 atoms) to 47 s (40 atoms) on 16 vCPUs (AMD EPYC), summing to 5.1 min.", "r²SCAN single point with band energies, 5 runs (40 atoms, 12 k-points, bands at 29 k-points, cell with vacuum): 69 to 91 s each on 16 vCPUs (AMD EPYC), summing to 6.3 min.", "r²SCAN single point with band energies, 2 runs (8 atoms, bands at 1 k-point): 14 s (48 k-points) and 22 s (100 k-points) on 4 vCPUs (AMD EPYC).", "HSE06 single point with band energies (8 atoms, 100 k-points, bands at 1 k-point): 38 s on 16 vCPUs (AMD EPYC).", "HSE06 single point, 5 runs (24 atoms, 6 k-points, cell with vacuum): 4.2 to 7.3 min each on 16 vCPUs (AMD EPYC), summing to 27 min.", "Together these used 14 vCPU-hours.", "These runs were for 5 cuts of its faces together."]}}